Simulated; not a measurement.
{"step": "Ti(CH3CH(CH3)O)2(NH2)* → Ti(CH3CH(CH3)OH)(CH3CH(CH3)O)(NH)*", "face": "TiN(100)", "about": "Part of a network of reactions for the thermal atomic layer deposition of TiN on itself. The slab was cut from the crystal at rev-vdW-DF2's lattice (a = 4.230 Å), and is 6.4 Å thick, with its lowest 50% of atoms held and N and Ti outermost. In rev-vdW-DF2 it had the lowest surface energy of 6 endings with the film's own formula, of 6 low-index faces that aren't polar, each in its smallest cell. In rev-vdW-DF2's tests of this slab with Cl, CO and an adatom, a finer k-mesh than the energies' moved an energy of adsorption by up to 0.03 eV (1.4%), a wider cell (where the site was the same) by 0.010 eV (0.5%), and more held layers by 0.12 eV (6.2%), where the percentages are of those energies' mean size. Its low work function can bring the program's warning of density in the vacuum, but 7.5 Å more vacuum moved the energies of NH₃, NH₂ and Br by under 0.001 eV (0.1% of their binding). Vibrations are taken on a rigid slab, so by the reduced mass the stretch of a bond to one of its N, other than H's, can be a quarter or more too low.", "method": "Plane-wave PAW DFT in our DFT code. rev-vdW-DF2 made the structures and vibrations, from starts that learned potentials proposed, and r²SCAN+rVV10, optB88-vdW and RPBE are single points on those structures. optB88-vdW is close kin to rev-vdW-DF2, so their agreement shows little, and RPBE has no dispersion, so it binds large fragments too weakly. A star marks what is adsorbed. Each fragment is alone in its cell on a clean face, where a film that grows is crowded and rough. Energies are electronic, with no zero-point energy unless they say so. The slab is Ti60N60, with its lowest 60 atoms held, in a cell of 1.34 nm² by 25 Å, with a dipole correction. Its k-mesh is 2×2 shifted for structures and 2×2 shifted for energies, which are extrapolated from a Gaussian smearing of 0.2 eV. Each energy had a search for lower electronic states. rev-vdW-DF2's also tested for a magnet, and the other methods have spin only where it found one. Wavenumbers are with the slab held still, so by the reduced mass the stretch of a bond to one of its atoms is too low, by up to about half where that atom is much the lighter. Reactants and products are each at their lowest found, and apart, from runs that aren't among those timed here. Atoms count as bonded within 1.22 times the sum of their covalent radii plus 0.1 Å, and hollows of different stacking aren't told apart.", "search": "The learned potential PET-MAD began 18 scans and 40 guesses with the bonds half made, and refined the lowest, which it also tried at 24 other places. Another learned potential climbed from 32 copies of the lowest tops. DFT tried 3 of the lowest paths, and a lower one may exist. Moves between sites and conformers are taken to be faster than the step. One calculator jumped between all these structures, which is the likely cause of any warning on its trajectory's energy.", "known_errors": ["Against 15 barriers of small molecules on Ru, Rh, Ir and NiAl, derived from measurements (three are those of functionals that match molecular beams, one of them RPBE), the mean absolute error was 0.41 eV (46% of the mean size) in rev-vdW-DF2, 0.50 (55%) in r²SCAN+rVV10, 0.35 (39%) in optB88-vdW and 0.16 (18%) in RPBE. On average rev-vdW-DF2 put the 7 from the gas 0.56 eV (77%) too low, the 5 splittings on the surface 0.29 eV (31%) too low and the 3 recombinations 0.28 eV (22%) too high. In rev-vdW-DF2, 29 differences between them of over 0.2 eV (0.87 on average) were 58% off, and 86% had the right sign. So rev-vdW-DF2 missed our pass mark (0.2 eV and 25%, with differences under 50% off and 85% right in sign). RPBE met it. Trends between faces are barely tested. No measured case had a halogen, a precursor or a large ligand, or was on Mo or a silicide.", "In all 26 whole reactions that were checked against tabulated enthalpies (of metal halides, carbonyls and RuO₄), all four methods put the way from the gaseous precursor to the film too far uphill, by a mean 1.6 to 1.9 eV a molecule (47% to 57% of the mean size). Their spread doesn't show this error, and how it's shared among the steps is unknown.", "A random 162 steps were searched again on PET-MAD alone, about three times as hard and from another seed. In rev-vdW-DF2 its top was over 0.1 eV lower (about 14% of a typical barrier) in 24, and that much higher in 11. Only 10 of the lower ones were converged saddles that lead to the products, and those were at most 0.5 eV lower.", "As a test of the program alone, VASP made r²SCAN+rVV10 single points on the same structures for 1099 steps of smaller fragments without spin. Its barriers differed from our DFT code's by a mean 0.004 eV (0.6% of their mean size), and by at most 0.03."], "outcome": "The top is a saddle that was converged on DFT's forces, with a negative curvature along its mode. DFT relaxations from its two sides gave the structures before and after it. Those could stop at 0.05 eV/Å, so either may be a shelf and no true minimum.", "top_above_the_reactants_eV": {"rev-vdW-DF2": 1.78, "r²SCAN+rVV10": 1.88, "optB88-vdW": 1.81, "RPBE": 1.53, "range": "0.35 eV, 20% of their mean size (0.10 eV without RPBE)"}, "reaction_energy_eV": {"rev-vdW-DF2": 1.67, "r²SCAN+rVV10": 1.78, "optB88-vdW": 1.68, "RPBE": 1.44, "range": "0.34 eV, 21% of their mean size (0.11 eV without RPBE)", "signs": "agree"}, "rates": {"about": "By transition-state theory, at kT/h over the highest in free energy of the top and the two sides, with no tunnelling, diffusion or count of equivalent paths. Where two fragments meet, a constant is per site, and is to be multiplied by both coverages. The adsorbate's atoms vibrate harmonically on a rigid slab, with imaginary modes and those under 50 cm⁻¹ raised to that, which understates the entropy of what is loosely bound.", "°C": [200, 300, 400], "forward": {"rev-vdW-DF2_zero_point_change_to_the_top_eV": -0.13, "rev-vdW-DF2_prefactor_over_the_top_at_300_°C_per_s": "1.2e+13", "log10_rate_constant_per_s": {"rev-vdW-DF2": [-4.5, -1.4, 0.8], "r²SCAN+rVV10": [-5.6, -2.3, 0.0], "optB88-vdW": [-4.8, -1.7, 0.5], "RPBE": [-1.8, 0.8, 2.7], "range": [3.8, 3.1, 2.7], "range_without_RPBE": [1.1, 0.9, 0.8]}}, "backward": {"rev-vdW-DF2_zero_point_change_to_the_top_eV": -0.12, "rev-vdW-DF2_prefactor_over_the_top_at_300_°C_per_s": "3.1e+12", "log10_rate_constant_per_s": {"rev-vdW-DF2": [12.5, 12.6, 12.6], "r²SCAN+rVV10": [12.6, 12.6, 12.6], "optB88-vdW": [12.3, 12.4, 12.4], "RPBE": [12.7, 12.7, 12.7], "range": [0.4, 0.3, 0.3], "range_without_RPBE": [0.3, 0.2, 0.2]}}}, "in_rev-vdW-DF2": {"apart": {"Ti(CH3CH(CH3)O)2(NH2)*": "Ti to 1 N and 4 Ti; O to 1 Ti (×2); N to 1 Ti", "Ti(CH3CH(CH3)OH)(CH3CH(CH3)O)(NH)*": "Ti to 1 N and 4 Ti; O to 1 Ti; N to 1 Ti"}, "along_the_path": {"before": {"eV_against_the_top_on_the_structures_mesh": -1.53, "parting_N24–H26_Å": 1.02, "forming_O12–H26_Å": 2.92, "bonded": "Ti to 1 N and 3 Ti; O to 1 Ti; N to 1 Ti"}, "top": {"eV_against_the_top_on_the_structures_mesh": 0.0, "parting_N24–H26_Å": 1.47, "forming_O12–H26_Å": 1.14, "bonded": "Ti to 1 N and 4 Ti; O to 1 Ti; N to 1 Ti"}, "after": {"eV_against_the_top_on_the_structures_mesh": -0.11, "parting_N24–H26_Å": 2.17, "forming_O12–H26_Å": 0.99, "bonded": "Ti to 1 N and 4 Ti; O to 1 Ti; N to 1 Ti"}}, "at_the_top": {"bonds_to_the_slab_Å": {"Ti1–N(s)": [1.94], "Ti1–Ti(s)": [2.79, 2.89, 2.92, 3.25], "O23–Ti(s)": [2.15], "N24–Ti(s)": [2.06]}, "own_bonds_Å": {"C2–C6": 1.52, "C6–C8": 1.52, "Ti1–O12": 2.12, "C6–O12": 1.44, "C13–C17": 1.52, "C17–C19": 1.52, "Ti1–O23": 1.94, "C17–O23": 1.43, "Ti1–N24": 1.97, "Ti1–H26": 2.04, "O12–H26": 1.14}, "bader_charge_e": -0.29, "bader_charges_e": {"Ti1": 1.55, "C2": 0.03, "C6": 0.5, "C8": 0.02, "O12": -1.15, "C13": 0.02, "C17": 0.53, "C19": 0.01, "O23": -1.19, "N24": -1.38}, "work_function_eV": {"clean": 3.18, "with_it": 3.09}, "d_band_centre_of_the_bonded_atoms_when_clean_eV": 0.79, "largest_move_of_a_slab_atom_Å": 0.25, "wavenumbers_cm-1": "887i 38 41 47 63 72 77 84 122 139 157 166 195 223 230 232 253 272 276 325 346 386 406 435 454 478 496 521 603 618 644 828 836 893 900 912 918 944 952 1102 1105 1117 1117 1149 1149 1248 1294 1306 1314 1318 1338 1345 1356 1361 1423 1425 1429 1431 1438 1440 1452 1452 1760 2819 2832 2918 2929 2933 2938 2988 2997 3000 3002 3006 3009 3011 3012 3408", "structure_Å": "Ti1 0.00 0.00 1.92; C2 3.53 -0.19 4.67; H3 3.68 0.89 4.52; H4 3.02 -0.34 5.64; H5 4.52 -0.67 4.72; C6 2.70 -0.78 3.54; H7 3.23 -0.61 2.58; C8 2.45 -2.27 3.70; H9 3.40 -2.83 3.68; H10 1.82 -2.64 2.87; H11 1.94 -2.48 4.65; O12 1.43 -0.11 3.48; C13 -1.83 -3.34 3.51; H14 -2.58 -3.74 4.21; H15 -0.85 -3.33 4.00; H16 -1.79 -4.02 2.64; C17 -2.21 -1.93 3.06; H18 -3.20 -1.97 2.55; C19 -2.31 -0.96 4.22; H20 -1.34 -0.89 4.74; H21 -3.06 -1.28 4.95; H22 -2.58 0.05 3.86; O23 -1.26 -1.47 2.11; N24 0.70 1.83 2.13; H25 0.39 2.66 2.64; H26 1.43 0.94 3.04; Ti(s) 1.67 -0.95 -0.10; Ti(s) -1.36 -1.70 -0.03; Ti(s) -2.13 1.32 -0.14; Ti(s) 0.89 2.05 0.09; N(s) -0.24 0.17 0.01"}}, "run_times": ["a search for a fragment's poses with the learned potential PET-MAD (146 atoms): 1,172 s on 16 vCPUs (AMD EPYC).", "a search for a step's saddles with the learned potential PET-MAD (146 atoms): 645 s on 16 vCPUs (Intel Xeon).", "rev-vdW-DF2 search for a saddle and its ends in our DFT code, with the learned potential PET-MAD choosing the steps (146 atoms): 1,347 s on 16 vCPUs (AMD EPYC).", "rev-vdW-DF2 relaxation of a slab in our DFT code (120 atoms): 53 s on 16 vCPUs (AMD EPYC).", "rev-vdW-DF2 single point on a slab in our DFT code, with a search for lower electronic states, 3 runs (120 to 146 atoms): 85 to 1,741 s each on 16 vCPUs (AMD EPYC, Intel Xeon).", "r²SCAN+rVV10 single point on a slab in our DFT code, with a search for lower electronic states, 2 runs (120 to 146 atoms): 231 to 297 s each on 16 vCPUs (AMD EPYC, Intel Xeon).", "optB88-vdW single point on a slab in our DFT code, with a search for lower electronic states, 2 runs (120 to 146 atoms): 63 to 129 s each on 16 vCPUs (AMD EPYC, Intel Xeon).", "RPBE single point on a slab in our DFT code, with a search for lower electronic states, 2 runs (120 to 146 atoms): 45 to 94 s each on 16 vCPUs (Intel Xeon).", "searches for saddles and their ends with a learned potential, and not DFT (146 atoms): 38 s on one shared H100.", "rev-vdW-DF2 force constants of an adsorbate by finite differences in our DFT code, 5 runs (146 atoms): 683 to 3,405 s each on 16 vCPUs (AMD EPYC, Intel Xeon)."]}